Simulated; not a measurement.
{"material": "amorphous SiO₂/largely crystalline HfO₂ with an oxide layer of 75% Al and 25% Ga", "family": "dipole layers between amorphous silica and largely crystalline hafnia", "design": {"dopant": "Ga", "codopant": "Al", "share": 75}, "added_cations_1e14_per_cm2": {"Al": 5.44, "Ga": 1.81}, "method": "Learned potentials made this structure. NEP89 quenched the two films, and PET-MAD relaxed them, and then, with every mass set to 25 u, melted the middle of the stack at 5000 K, held it at 3200 K for 4.5 ps, cooled it to 1400 K in 9 ps and then to 100 K, and relaxed it. r²SCAN at 500 eV (PAW, Γ point, dipole correction) then relaxed it for up to 12 steps, towards 0.12 eV/Å. Atoms tagged 0 stayed where the potentials put them, and those tagged 2 moved as one body. The undoped stacks' and crystalline oxides' values were calculated beforehand in the DFT code, with the same PAW files. A threshold shift is the vacuum step of a blank, which is the same stack with a layer of HfO₂, less this stack's.", "check_against_measurements": "This method missed its check: for six elements, differences between mean shifts were 0.32 V off, where 0.25 was allowed and predicting no change gives 0.44. That supports a large change's direction, and not its size. The other quantities are unchecked. Measured with Al alone, in other stacks: +40 mV for each 10¹⁴/cm² (Suarez-Segovia et al., IEEE Electron Device Letters), and +0.12 V for 0.56 nm of its oxide (Zheng et al., IEEE Transactions on Electron Devices, 2022). No measured shift was compared for Ga.", "limits": "There is no silicon channel, gate metal or fixed charge, and the layer was put at the interface by hand. The potentials have no explicit long-range electrostatics. PET-MAD's energies favour large dipoles more than r²SCAN's do, so it probably exaggerates differences between layers. The slab's free faces can set its gap. The melt's height is fixed by an assumed volume for each oxide, which the added thickness mostly repeats.", "note": "This is one small glass. Its step scatters from glass to glass by 0.6 to 1.2 V, depending on the layer, so only the mean of many is a prediction. A state's shares are as the DFT code divides it among the atoms, and another division would give other shares.", "zero_of_the_shifts": "The blank only adds HfO₂ to HfO₂, which should shift nothing, yet its vacuum step lies 0.26 ± 0.05 V from that of the stack with no layer, for an unknown cause. So the zero of these shifts is unsure by about that much, and those from the blank were mostly more negative than the measured ones.", "threshold_shift_of_all_cells_V": {"mean": 0.193, "standard_error": 0.076, "cells": 128, "mean_from_the_stack_with_no_layer": 0.458}, "r2SCAN": {"vacuum_step_hafnia_less_silica_eV": -3.997, "slab_gap_eV": 2.667, "highest_filled_state_shares": {"Si": 0.01, "O": 0.94, "Hf": 0.0, "Al": 0.05, "Ga": 0.0}, "lowest_empty_state_shares": {"Si": 0.0, "O": 0.39, "Hf": 0.6, "Al": 0.0, "Ga": 0.0}, "threshold_shift_V": 1.692, "largest_force_left_eV_per_angstrom": 0.098, "dopants": {"Al": {"effective_coordination_number": 4.08, "oxygen_bond_angstrom": 1.781, "share_of_its_oxygens_on_Si": 0.59, "share_of_its_oxygens_on_Hf": 0.55}, "Ga": {"effective_coordination_number": 5.41, "oxygen_bond_angstrom": 1.97, "share_of_its_oxygens_on_Si": 0.0, "share_of_its_oxygens_on_Hf": 1.0}}, "Si_O_Si_bridges": 41, "oxygens_on_one_Si": 15, "O_O_bonds": 0}, "structure_from_the_learned_potentials": {"cell_angstrom": [10.5, 10.5, 29.0], "elements": "Si O Si Si Si O O Si O O Si O O O O O Si O Si O O O O Si O Si Si O O O O Si O O O Si Si Si O O O Si Si Si Si O Si O O O O O O Si O O Si O O O O O O O O O Si O O Si O O Hf Hf O O O O Hf O Hf O O O O O O O Hf O O O O Hf Hf O O O Hf Hf O O Hf Hf O O O Hf O O O O O O O Hf Hf O Hf O O O O O O O O Hf O Hf O Hf Hf O O Hf O Hf O Hf O Hf Hf O O Al Al Ga Al Ga Al O O O Al O O O O O O O O Al", "tags": "00010100000110000111010101100011010000111011011010101100001101001110101121222121112211121121222212212221221122112221221111221112121121122122111111111111111111111111", "positions_angstrom": [[4.517, 4.554, 6.397], [3.075, 4.313, 7.091], [4.161, 9.939, 6.414], [6.275, 8.528, 12.282], [8.043, 7.101, 6.48], [4.196, 0.562, 10.444], [4.951, 3.144, 5.741], [3.866, 0.668, 8.895], [1.1, 3.578, 8.757], [8.564, 9.489, 8.846], [5.426, 1.963, 6.758], [8.091, 0.953, 10.652], [0.667, 9.304, 13.434], [9.339, 2.092, 8.486], [1.422, 2.11, 6.65], [8.844, 5.83, 5.884], [1.598, 0.598, 7.231], [5.415, 6.653, 15.091], [3.643, 10.157, 11.677], [7.417, 8.982, 11.235], [9.036, 8.365, 6.542], [1.84, 1.916, 14.637], [6.899, 2.22, 7.323], [8.733, 4.368, 11.778], [2.257, 0.732, 8.709], [5.89, 5.696, 11.311], [8.51, 9.925, 10.438], [7.51, 6.721, 7.978], [4.508, 1.939, 8.112], [8.569, 0.456, 6.589], [0.57, 9.035, 16.102], [7.73, 10.21, 14.662], [5.689, 4.797, 7.504], [10.086, 4.55, 14.56], [2.621, 10.382, 6.195], [6.006, 6.187, 8.276], [9.541, 4.578, 6.599], [8.461, 1.982, 7.104], [4.463, 5.102, 11.666], [5.736, 6.254, 9.817], [10.007, 9.613, 11.037], [9.264, 9.726, 7.378], [2.152, 1.71, 13.074], [0.186, 5.693, 13.568], [1.624, 3.633, 7.204], [2.194, 9.484, 11.312], [10.43, 8.615, 14.68], [5.227, 0.574, 5.943], [6.248, 6.922, 12.311], [0.638, 4.596, 6.34], [0.882, 1.075, 12.254], [5.017, 7.252, 7.556], [6.759, 9.717, 16.106], [5.263, 5.071, 15.124], [9.304, 4.631, 8.233], [4.519, 5.859, 5.406], [5.155, 7.275, 5.929], [0.322, 10.137, 7.423], [7.259, 4.789, 11.281], [4.781, 9.049, 11.934], [6.736, 7.377, 5.545], [7.656, 0.46, 13.268], [4.384, 8.617, 5.508], [4.37, 9.854, 8.054], [8.893, 9.1, 14.766], [9.65, 3.662, 10.644], [0.769, 9.977, 11.966], [8.979, 3.137, 6.082], [9.587, 5.619, 12.34], [10.008, 3.449, 9.118], [5.951, 2.439, 12.169], [10.352, 2.715, 16.259], [3.713, 2.852, 22.074], [1.992, 6.612, 19.408], [8.956, 1.441, 21.588], [3.715, 1.48, 23.548], [1.966, 3.97, 21.771], [0.317, 0.068, 19.784], [0.214, 2.856, 22.069], [7.198, 2.459, 19.985], [5.668, 1.171, 19.564], [1.78, 3.248, 17.942], [5.462, 1.442, 21.588], [3.711, 6.74, 23.519], [8.802, 2.102, 18.109], [0.243, 7.891, 19.815], [5.227, 10.193, 18.282], [1.968, 9.227, 21.76], [5.34, 6.497, 19.43], [4.254, 4.276, 14.066], [7.214, 4.3, 23.592], [0.397, 5.598, 18.664], [3.71, 4.298, 23.594], [0.217, 8.11, 22.04], [5.462, 5.448, 23.157], [8.962, 3.967, 21.777], [9.1, 10.102, 17.847], [3.719, 9.536, 23.578], [8.966, 0.186, 23.165], [0.734, 9.3, 18.044], [5.461, 3.968, 21.782], [0.216, 4.3, 23.586], [7.216, 8.107, 22.044], [4.012, 3.634, 18.04], [0.213, 6.74, 23.512], [5.459, 6.695, 21.566], [3.768, 2.267, 19.789], [9.101, 6.588, 19.381], [5.471, 9.225, 21.762], [1.966, 6.7, 21.561], [2.625, 3.02, 12.32], [5.494, 7.699, 17.804], [7.211, 1.482, 23.549], [0.218, 9.538, 23.578], [0.215, 1.481, 23.539], [9.009, 0.892, 19.649], [3.718, 8.108, 22.041], [7.211, 6.74, 23.52], [10.164, 3.778, 18.1], [3.777, 7.822, 19.91], [8.279, 4.148, 16.828], [5.754, 2.263, 17.814], [8.958, 6.696, 21.562], [7.22, 9.537, 23.583], [8.614, 4.688, 19.225], [3.465, 5.293, 19.182], [8.598, 7.532, 17.76], [1.965, 5.448, 23.15], [6.588, 4.137, 14.683], [7.211, 2.854, 22.075], [0.134, 2.651, 19.87], [7.261, 8.958, 18.087], [8.963, 5.448, 23.152], [8.44, 1.142, 15.471], [7.163, 7.57, 19.869], [5.468, 0.186, 23.166], [1.969, 1.444, 21.586], [8.643, 3.359, 15.012], [8.966, 9.225, 21.76], [1.969, 0.186, 23.164], [0.819, 0.846, 17.373], [1.825, 1.432, 19.318], [4.908, 0.733, 16.374], [5.508, 1.617, 14.837], [2.58, 10.139, 18.671], [3.126, 4.623, 12.657], [1.64, 2.14, 16.32], [3.828, 8.842, 17.948], [5.537, 8.358, 15.334], [7.265, 3.612, 18.332], [7.49, 1.7, 12.092], [4.559, 4.651, 16.515], [6.437, 8.94, 13.896], [2.213, 7.781, 17.838], [5.454, 2.929, 13.692], [3.367, 1.862, 16.884], [8.497, 3.119, 12.856], [4.176, 9.312, 16.033], [3.374, 0.588, 12.978], [5.822, 4.655, 18.852], [1.707, 5.533, 13.099], [10.49, 7.036, 14.438], [7.284, 10.316, 19.697], [9.565, 1.076, 16.808]]}, "structure_after_r2SCAN": {"cell_angstrom": [10.5, 10.5, 29.0], "elements": "Si O Si Si Si O O Si O O Si O O O O O Si O Si O O O O Si O Si Si O O O O Si O O O Si Si Si O O O Si Si Si Si O Si O O O O O O Si O O Si O O O O O O O O O Si O O Si O O Hf Hf O O O O Hf O Hf O O O O O O O Hf O O O O Hf Hf O O O Hf Hf O O Hf Hf O O O Hf O O O O O O O Hf Hf O Hf O O O O O O O O Hf O Hf O Hf Hf O O Hf O Hf O Hf O Hf Hf O O Al Al Ga Al Ga Al O O O Al O O O O O O O O Al", "tags": "00010100000110000111010101100011010000111011011010101100001101001110101121222121112211121121222212212221221122112221221111221112121121122122111111111111111111111111", "positions_angstrom": [[4.517, 4.554, 6.397], [3.075, 4.313, 7.091], [4.161, 9.939, 6.414], [6.411, 8.385, 12.249], [8.043, 7.101, 6.48], [4.22, 0.527, 10.445], [4.951, 3.144, 5.741], [3.866, 0.668, 8.895], [1.1, 3.578, 8.757], [8.564, 9.489, 8.846], [5.426, 1.963, 6.758], [8.261, 0.823, 10.735], [0.812, 8.834, 13.381], [9.339, 2.092, 8.486], [1.422, 2.11, 6.65], [8.844, 5.83, 5.884], [1.598, 0.598, 7.231], [5.711, 6.298, 15.233], [3.779, 10.022, 11.63], [7.602, 8.827, 11.272], [9.036, 8.365, 6.542], [2.164, 1.574, 14.813], [6.899, 2.22, 7.323], [8.826, 4.203, 11.888], [2.257, 0.732, 8.709], [5.967, 5.544, 11.341], [8.654, 9.807, 10.448], [7.51, 6.721, 7.978], [4.508, 1.939, 8.112], [8.569, 0.456, 6.589], [0.765, 8.761, 16.121], [7.932, 9.88, 14.701], [5.689, 4.797, 7.504], [10.312, 4.159, 14.714], [2.621, 10.382, 6.195], [6.006, 6.187, 8.276], [9.541, 4.578, 6.599], [8.461, 1.982, 7.104], [4.561, 4.921, 11.743], [5.816, 6.108, 9.845], [10.157, 9.466, 11.028], [9.264, 9.726, 7.378], [2.337, 1.416, 13.222], [0.36, 5.358, 13.744], [1.624, 3.633, 7.204], [2.334, 9.327, 11.304], [10.615, 8.262, 14.709], [5.227, 0.574, 5.943], [6.304, 6.79, 12.334], [0.638, 4.596, 6.34], [1.002, 0.767, 12.52], [5.017, 7.252, 7.556], [6.976, 9.265, 16.186], [5.496, 4.716, 15.262], [9.304, 4.631, 8.233], [4.519, 5.859, 5.406], [5.155, 7.275, 5.929], [0.322, 10.137, 7.423], [7.344, 4.652, 11.442], [4.966, 8.958, 11.837], [6.736, 7.377, 5.545], [7.911, 0.265, 13.384], [4.384, 8.617, 5.508], [4.37, 9.854, 8.054], [9.07, 8.739, 14.756], [9.684, 3.609, 10.666], [0.908, 9.716, 12.01], [8.979, 3.137, 6.082], [9.717, 5.374, 12.561], [10.008, 3.449, 9.118], [6.102, 2.144, 12.301], [10.577, 2.242, 16.361], [3.952, 2.25, 22.212], [2.22, 6.128, 19.516], [9.196, 0.839, 21.726], [3.954, 0.878, 23.686], [2.205, 3.368, 21.91], [0.567, -0.468, 19.872], [0.454, 2.253, 22.207], [7.44, 1.935, 20.126], [5.9, 0.665, 19.685], [2.007, 2.807, 18.069], [5.701, 0.839, 21.726], [3.95, 6.138, 23.657], [9.043, 1.619, 18.246], [0.479, 7.355, 19.972], [5.446, 9.711, 18.398], [2.207, 8.625, 21.898], [5.558, 5.99, 19.568], [4.487, 3.999, 14.159], [7.453, 3.698, 23.73], [0.624, 5.113, 18.773], [3.949, 3.696, 23.732], [0.456, 7.508, 22.178], [5.701, 4.846, 23.296], [9.201, 3.365, 21.915], [9.33, 9.628, 17.943], [3.959, 8.934, 23.716], [9.206, -0.417, 23.304], [0.95, 8.827, 18.089], [5.701, 3.366, 21.92], [0.455, 3.698, 23.725], [7.456, 7.504, 22.182], [4.259, 3.174, 18.16], [0.452, 6.138, 23.65], [5.698, 6.093, 21.704], [4.016, 1.755, 19.934], [9.336, 6.082, 19.507], [5.71, 8.622, 21.901], [2.205, 6.098, 21.7], [2.753, 2.756, 12.489], [5.702, 7.22, 17.977], [7.45, 0.88, 23.687], [0.457, 8.936, 23.716], [0.455, 0.879, 23.677], [9.264, 0.374, 19.756], [3.957, 7.505, 22.18], [7.45, 6.138, 23.658], [10.402, 3.293, 18.223], [3.984, 7.283, 20.07], [8.524, 3.673, 16.962], [6.007, 1.778, 17.937], [9.197, 6.094, 21.701], [7.459, 8.935, 23.721], [8.86, 4.174, 19.377], [3.692, 4.799, 19.309], [8.852, 7.07, 17.904], [2.204, 4.846, 23.289], [6.798, 3.745, 14.859], [7.45, 2.252, 22.213], [0.382, 2.111, 20.005], [7.48, 8.47, 18.185], [9.202, 4.846, 23.291], [8.6, 0.726, 15.635], [7.401, 7.032, 20.008], [5.708, -0.416, 23.305], [2.209, 0.842, 21.724], [8.864, 2.962, 15.102], [9.205, 8.623, 21.899], [2.208, -0.416, 23.302], [1.04, 0.409, 17.528], [2.081, 0.914, 19.408], [5.146, 0.307, 16.494], [5.612, 1.273, 14.97], [2.809, 9.619, 18.749], [3.298, 4.352, 12.771], [1.872, 1.71, 16.476], [4.061, 8.353, 17.986], [5.771, 8.018, 15.319], [7.518, 3.111, 18.466], [7.668, 1.486, 12.19], [4.78, 4.239, 16.643], [6.576, 8.761, 13.902], [2.426, 7.29, 17.925], [5.622, 2.592, 13.828], [3.58, 1.356, 17.118], [8.651, 2.909, 12.934], [4.406, 8.879, 16.117], [3.557, 0.328, 13.02], [6.059, 4.143, 18.999], [1.878, 5.241, 13.26], [10.68, 6.664, 14.683], [7.524, 9.803, 19.79], [9.783, 0.619, 16.913]]}, "run_times": ["melt and quench of 2 cells with the learned potential PET-MAD, 64 runs (164 atoms): 2,020 to 6,448 s each on 4 vCPUs (AMD EPYC, Intel Xeon).", "r²SCAN relaxation, 128 runs (164 atoms): 102 to 666 s each on 16 vCPUs (AMD EPYC, Intel Xeon).", "HSE06 single point, 4 runs (164 atoms): 408 to 1,128 s each on 16 vCPUs (AMD EPYC, Intel Xeon)."]}